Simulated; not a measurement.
{"formula": "Cu5Ga4", "space_group": "P-1", "property": "plasma frequency and Fermi velocity", "method": {"name": "r²SCAN", "program": "The DFT code and BoltzTraP2 26.3.1", "known_error": "In our tests on 28 metals, its plasma frequencies missed the measured ones by 13% in the median and were mostly too high, most of all in the magnets Fe and FeSn, at 1.7 and 2.6 times the measured."}, "notes": ["BoltzTraP2 interpolated the bands from 14491 irreducible k-points. The sums over the Fermi surface are at 300 K, without spin–orbit coupling. The plasma frequency is Drude's, unscreened. All electrons are taken to have one mean free path λ, which isn't calculated. Correlations that make electrons heavier are left out.", "The remaining notes are on the crystal's structure and ground state.", "The crystal's structure is within 0.1 Å of space group C2/m."], "values": {"plasma_frequency_eV": 7.73, "rms_fermi_velocity_1e5_m_per_s": 10.4, "resistivity_times_mean_free_path_1e-16_ohm_m2": 9.07, "lowest_plasma_frequency_eV": 6.51, "highest_plasma_frequency_eV": 8.45, "resistivity_times_mean_free_path_along_best_axis_1e-16_ohm_m2": 7.56, "resistivity_times_mean_free_path_along_worst_axis_1e-16_ohm_m2": 12.8}, "structure": {"cell": {"a": 3.678, "b": 4.737, "c": 7.796, "alpha": 96.85, "beta": 103.2, "gamma": 113.6}, "sites": [["Cu", "1a", 0, 0, 0], ["Cu", "2i", 0.1136, 0.78, 0.448], ["Cu", "2i", 0.2237, 0.5576, 0.8869], ["Ga", "2i", 0.3298, 0.3282, 0.331], ["Ga", "2i", 0.4597, 0.1297, 0.7864]], "relaxed_in": "r²SCAN", "starting_structure": "a calculated one from the Alexandria database"}, "ground_state": {"method": "r²SCAN", "program": "dft", "energy_above_hull_meV_per_atom": 96, "magnetic_order": "none"}, "notes_on_the_results": {"notes": ["The plasma frequency is 8.45 eV at 17° from [1−10], 8.11 at 30° from [11−1] and 6.51 at 7° from [111], with a root mean square of 7.73. On their own k-mesh, these sums have 0.27 states per eV and atom at the Fermi level.", "The resistivity times λ is 7.56 × 10⁻¹⁶ Ω m² at 22° from b, 8.30 at 32° from the normal to the bc plane and 12.8 at 3° from [111], with a harmonic mean of 9.07."]}, "run_times": {"this_property": ["r²SCAN single point with band energies, 27 runs (9 atoms, 432 k-points): from 16 s (bands at 332 k-points) to 35 s (bands at 1,115 k-points) on 16 vCPUs (AMD EPYC), summing to 11 min.", "BoltzTraP2, band interpolation and Boltzmann transport, 3 runs (9 atoms, 7 bands): from 15 s (332 irreducible k-points) to 30 s (2,395 irreducible k-points) on 4 vCPUs (Intel Xeon), summing to 65 s.", "BoltzTraP2, band interpolation and Boltzmann transport, 2 runs (9 atoms, 7 bands): 1.9 min (7,060 irreducible k-points) and 9.1 min (14,491 irreducible k-points) on 32 vCPUs (AMD EPYC).", "Together these used 8.8 vCPU-hours."]}}